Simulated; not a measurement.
{"formula": "WNi", "space_group": "P2_1/m", "property": "orbital make-up of the electronic states", "method": {"name": "r²SCAN, with Löwdin's projections of the states", "program": "our DFT code", "known_error": "In our tests on 61 crystals, our DFT code and VASP agreed within 0.05 eV on a centre and 1 point on a share nine times in ten, but another choice of orbitals often changes a share by 10 to 60% of itself, and typically moves a centre by 0.1 eV, or by 0.3 for an early metal's d and 0.7 for a metal's p."}, "notes": ["Our DFT code projects the states on free atoms' orbitals, made orthogonal by Löwdin's method, and our own script averages over energy, so counts and shares are approximate.", "A shell's centre is the mean energy of the middle 80% of its filled states, over all its element's atoms, and its marks are the means around their 10% and 90% points. Its count includes its share of the bonds, so a formally empty shell has one too.", "Energies are from the Fermi level, and states are counted down to −12 eV, or −17 for W 5d. A shell may have gaps between its marks, so its centre is a mean and needn't be a level. Weight in a distant band can pull a mark far out, and the centre too.", "Densities of states are of both spins, and are converged to about 5%, except beside narrow peaks and in dips. Those at the Fermi level are averaged over about 0.1 eV, so beside a steep edge they take in its tail.", "The rest of the states lies in shells that aren't named, such as most elements' outer s, or in no orbital, as between the atoms. Most metals' empty p shells aren't projected on, so their neighbours' counts and shares take in part of that weight.", "These states are calculated without spin–orbit coupling, which would split W 5d."], "structure": {"cell": {"a": 2.603, "b": 4.189, "c": 4.824, "beta": 96.98}, "sites": [["W", "2e", 0.1054, 0.25, 0.3356], ["Ni", "2e", 0.4908, 0.25, 0.863]], "relaxed_in": "r²SCAN", "starting_structure": "a calculated one from the Alexandria database"}, "values": {"filled_shells": {"W 5d": {"electrons_per_atom": 5.1, "centre_eV": -2.96, "lower_mark_eV": -5.3, "upper_mark_eV": -0.6}, "Ni 3d": {"electrons_per_atom": 8.8, "centre_eV": -2.29, "lower_mark_eV": -4.1, "upper_mark_eV": -0.8}}, "states_at_the_fermi_level_per_eV_per_atom": 0.84, "mean_states_per_eV_per_atom_in_ranges_from_the_fermi_level": {"−1.5 to 0 eV": 1.27, "−0.3 to 0 eV": 0.92, "0 to 0.3 eV": 0.64, "0 to 1.5 eV": 0.54}, "shares_at_the_fermi_level_percent": {"Ni 3d": 48, "W 5d": 44, "the rest": 8}, "states_at_the_fermi_level_per_eV_per_atom_of_its_element": {"W 5d": 0.73, "Ni 3d": 0.81}}, "ground_state": {"method": "r²SCAN", "program": "our DFT code", "energy_above_hull_meV_per_atom": 107, "magnetic_order": "none"}, "notes_on_the_results": {"notes": ["Within 1.5 eV of the Fermi level the density of states, per eV and atom and averaged over about 0.1 eV, is highest (1.71) at the lower end of that range. Within 1.5 eV of the Fermi level it is lowest (0.45) at +0.40 eV."]}, "run_times": {"this_property": ["Our DFT code, r²SCAN single point with density of states (4 atoms, 1,008 k-points, 5,600-point k-mesh for the density of states): 30 s on 16 vCPUs (Intel Xeon)."]}}